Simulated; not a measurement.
{"formula": "Pt7AuBi2Sb2", "space_group": "I4/mmm", "property": "Mössbauer parameters", "of": {"nucleus": "121Sb"}, "method": {"name": "r²SCAN", "program": "dft", "known_error": "In our tests its isomer shifts missed 16 measured ones by 0.5 mm/s on average, and its quadrupole couplings missed 83 measured ones of various elements, three of them Sb's, by 10% in the median."}, "notes": ["The parameters are for atoms at rest. Velocities are for the γ ray of 37.13 keV. The coupling is eQVzz, for the ground level's tabulated quadrupole moment Q of −543 mb (Stone, IAEA, INDC(NDS)-0833, 2021).", "The isomer shift is against InSb, from the density at the nucleus by a straight line that is fitted to the measured shifts of 16 sites. In our tests that line put InSb itself at +0.47 mm/s, and not at zero. How well it ranks similar crystals hasn't been tested.", "Spin–orbit coupling is left out, which can move the gradients at and beside Pt, Au, Bi and Sb. In our tests it moved some heavy elements' by next to nothing, and Bi's in Bi₂Se₃ by over half."], "structure": {"cell": {"a": 3.983, "c": 31.924}, "sites": [["Pt", "2a", 0, 0, 0], ["Pt", "4e", 0, 0, 0.1995], ["Pt", "8g", 0, 0.5, 0.0649], ["Au", "2b", 0, 0, 0.5], ["Bi", "4e", 0, 0, 0.2866], ["Sb", "4e", 0, 0, 0.118]], "relaxed_in": "r²SCAN", "starting_structure": "a calculated one from the Alexandria database"}, "values": {"sites": {"Sb": {"isomer_shift_mm_per_s": 0.51, "quadrupole_coupling_mm_per_s": 8.53, "Vzz_1e21_V_per_m2": -19.5, "asymmetry": 0, "Vzz_axis": "along c (towards a neighbouring Pt)"}}}, "ground_state": {"method": "r²SCAN", "program": "dft", "energy_above_hull_meV_per_atom": 48, "magnetic_order": "none"}, "notes_on_the_results": {"notes": ["By Löwdin's projections, Sb's valence shell holds 1.69 s and 3.20 p electrons, of which the p orbital along the axis of Vzz holds 1.18 electrons, and the two across it 1.01 each on average. These counts move charge from anions to cations, so they compare only between sites with like neighbours, and to about 0.03 electron. In our tests an imbalance of under 0.2 electron followed the gradient poorly. In a few test crystals an s electron was worth about −19 mm/s of shift, and a p electron +1."]}, "run_times": {"this_property": ["r²SCAN single point with electric field gradients (12 atoms, 784 k-points): 10 s on 16 vCPUs (AMD EPYC).", "r²SCAN single point with electric field gradients (12 atoms, 400 k-points): 40 s on 4 vCPUs (Intel Xeon).", "r²SCAN single point (12 atoms, 400 k-points): 61 s on 4 vCPUs (Intel Xeon).", "Together these used 9.4 vCPU-minutes."]}}